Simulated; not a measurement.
{"formula": "AuF2", "space_group": "Cmce", "property": "orbital make-up of the electronic states", "method": {"name": "r²SCAN+rVV10, with Löwdin's projections of the states", "program": "our DFT code", "known_error": "In our tests on 61 crystals, our DFT code and VASP agreed within 0.05 eV on a centre and 1 point on a share nine times in ten, but another choice of orbitals often changes a share by 10 to 60% of itself, and typically moves a centre by 0.1 eV, or by 0.3 for an early metal's d and 0.7 for a metal's p."}, "notes": ["Our DFT code projects the states on free atoms' orbitals, made orthogonal by Löwdin's method, and our own script averages over energy, so counts and shares are approximate.", "A shell's centre is the mean energy of the middle 80% of its filled states, over all its element's atoms, and its marks are the means around their 10% and 90% points. Its count includes its share of the bonds, so a formally empty shell has one too.", "What a shell has below the lowest energy that is counted, as in the 2s bands of N, O and F, is left out, so its count can be short.", "Energies are from the valence-band top, and states are counted down to −12 eV. A shell may have gaps between its marks, so its centre is a mean and needn't be a level. Weight in a distant band can pull a mark far out, and the centre too.", "The shares of the highest filled and the lowest empty state are means over any states that are degenerate with them. Those within 0.3 eV can differ, since a flatter band nearby can outweigh that state.", "The rest of the states lies in shells that aren't named, such as most elements' outer s, or in no orbital, as between the atoms. Most metals' empty p shells aren't projected on, so their neighbours' counts and shares take in part of that weight.", "These states are calculated without spin–orbit coupling, which would split Au 5d.", "The remaining notes are on the crystal's structure and ground state.", "Without a U, the gap in r²SCAN+rVV10 of a compound with moments on an open d shell can be several times too narrow.", "With spin–orbit coupling a gap in r²SCAN+rVV10 is usually too narrow, so it needn't be nearer the real one than the gap without.", "r²SCAN+rVV10 can choose the wrong magnetic order, or give one to a crystal that really has none."], "structure": {"cell": {"a": 5.908, "b": 5.922, "c": 5.088}, "sites": [["Au", "4a", 0, 0, 0], ["F", "8e", 0.25, 0.1309, 0.25]], "relaxed_in": "r²SCAN+rVV10", "starting_structure": "a calculated one from the Alexandria database"}, "values": {"filled_shells": {"Au 5d": {"electrons_per_atom": 9.2, "centre_eV": -2.68, "lower_mark_eV": -6.1, "upper_mark_eV": -1.1}, "F 2p": {"electrons_per_atom": 5.6, "centre_eV": -4.73, "lower_mark_eV": -6.9, "upper_mark_eV": -1.9}}, "shares_within_0.3_eV_of_the_valence_band_top_percent": {"Au 5d": 57, "F 2p": 37, "the rest": 6}, "shares_within_0.3_eV_of_the_conduction_band_bottom_percent": {"Au 5d": 62, "F 2p": 28, "the rest": 9}, "shares_of_the_highest_filled_state_percent": {"Au 5d": 56, "F 2p": 42, "the rest": 3}, "shares_of_the_lowest_empty_state_percent": {"Au 5d": 61, "F 2p": 25, "the rest": 15}}, "ground_state": {"method": "r²SCAN+rVV10", "program": "our DFT code", "energy_above_hull_meV_per_atom": 71, "magnetic_order": "antiferromagnetic"}, "notes_on_the_results": {"notes": ["The remaining notes are on the crystal's structure and ground state.", "The crystal's relaxation began in space group Pbca with 12 atoms in the primitive cell, and ended within 0.03 Å of the higher symmetry of space group Cmce."]}, "run_times": {"this_property": ["Our DFT code, r²SCAN+rVV10 single point with density of states (12 atoms, 150 k-points, 1,100-point k-mesh for the density of states, spin-polarised): 61 s on 16 vCPUs (Intel Xeon)."]}}